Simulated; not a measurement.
{"formula": "Fe4Pd5Cu", "space_group": "P4/mmm", "property": "magnetic ground state among collinear orders", "method": {"name": "r²SCAN", "program": "dft", "known_error": "On metals of V to Ni other than oxides and halides in our tests, it told rightly whether a magnet has a net moment or is an antiferromagnet in 82 of 96, made strong magnets' net moments 14% too large on average, and gave moments to 13 of 22 that have no magnetic order. Its competing phases and elements may have used any of our builds. Put on one zero, their energies agreed within 0.13 meV per atom in nine of ten, but about one magnetic run in fifty ended in another state."}, "notes": ["The moments are spins alone, and a site's is that within a sphere whose radius is about 0.4 of its atom's shortest bond.", "A label such as Fe1 counts that element's sites, in the structure's order.", "Moments that are too large can reverse the polarisation's sign, as they do in iron.", "r²SCAN puts the magnetic metals Cr, Fe and Co too low in energy beside many of their compounds, so one that has been made can seem unstable, most of all where that element is among its competing phases.", "In our tests r²SCAN made most magnetic metals' net moments too large, a few by over half. A weak moment can be several times too large, and even a large one may not be real."], "caution": "Some of these results are doubtful; see the notes after them.", "structure": {"cell": {"a": 2.726, "c": 18.346}, "sites": [["Fe", "2g", 0, 0, 0.1011], ["Fe", "2g", 0, 0, 0.3033], ["Pd", "1c", 0.5, 0.5, 0], ["Pd", "2h", 0.5, 0.5, 0.2021], ["Pd", "2h", 0.5, 0.5, 0.4019], ["Cu", "1b", 0, 0, 0.5]], "relaxed_in": "r²SCAN", "starting_structure": "a calculated one from the Alexandria database"}, "values": {"magnetic_order": "ferromagnetic", "kind_of_order_is_decided_in_this_method": true, "net_moment_μB_per_formula_unit": 14.23, "magnetisation_T": 1.22, "site_moments_μB": {"Fe1": 3.28, "Fe2": 3.3, "Pd1": 0.38, "Pd2": 0.38, "Pd3": 0.26}, "spin_polarisation_at_fermi_level_percent": -61, "list_of_orders": [{"order": "parallel spins", "energy_meV_per_magnetic_atom": 0}, {"order": "spins opposed in none of the Fe1–Fe1 pairs at 2.73 Å, none of the Fe1–Fe2 pairs at 3.71 Å, none of the Fe1–Fe1 pairs at 3.71 Å and all of the Fe2–Fe2 pairs at 7.22 Å", "energy_meV_per_magnetic_atom": 1.8}, {"order": "spins opposed in none of the Fe1–Fe1 pairs at 2.73 Å, none of the Fe1–Fe2 pairs at 3.71 Å, all of the Fe1–Fe1 pairs at 3.71 Å and none of the Fe2–Fe2 pairs at 7.22 Å", "energy_meV_per_magnetic_atom": 21}, {"order": "spins opposed in all of the Fe1–Fe1 pairs at 2.73 Å, all of the Fe1–Fe2 pairs at 3.71 Å, all of the Fe1–Fe1 pairs at 3.71 Å and none of the Fe2–Fe2 pairs at 7.22 Å", "energy_meV_per_magnetic_atom": 150}]}, "ground_state": {"method": "r²SCAN", "program": "dft", "energy_above_hull_meV_per_atom": 20}, "notes_on_the_results": {"notes": ["By their coarse meshes of k-points, the list's energies can be several meV off.", "The polarisation is averaged over about 0.1 eV, and is negative since it favours the minority spin.", "This is the lowest state found from 29 collinear starts. The list's distances and energies, per Fe, are from rougher runs with fewer k-points, on the structure relaxed from parallel spins. With the full k-points, and relaxed only where that promised a gain, the best other state lies 5.1 meV per Fe higher. The list leaves out further states, from +24 up."]}}